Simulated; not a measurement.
{"formula": "Zn2Ti3O8", "space_group": "P6_3mc", "property": "relaxed structure and formation energy", "method": {"name": "r²SCAN", "program": "dft", "known_error": "On oxides and halides in our tests, it missed measured formation enthalpies by 0.07 eV per atom and volumes by 1% on average. Its competing phases and elements may have used any of our builds. Put on one zero, their energies agreed within 0.13 meV per atom in nine of ten, but about one magnetic run in fifty ended in another state."}, "notes": ["A learned potential took the relaxation's first steps, and DFT finished it. No distortion of lower symmetry was looked for, except any that an order of spins or orbitals brings, so the crystal may be unstable against one.", "The hull is built from a list of measured and predicted phases of these elements, in the same method. Most of those were relaxed by a learned potential and then loosely by DFT, which in a few left the potential's cell as it was.", "In our tests the cohesive energies of 22 transition metals missed by 0.4 eV per atom on average, and a compound carries its elements' errors in proportion.", "A label such as Zn1 counts that element's sites, in the structure's order.", "The formation energy is relative to hcp Zn, ω-Ti (lower in r²SCAN than its usual form) and O₂ molecules.", "The relaxed crystal is itself among the listed phases, one from the Materials Project.", "The gap in r²SCAN is typically 20 to 30% too narrow, by our tests."], "structure": {"cell": {"a": 5.916, "c": 9.337}, "sites": [["Zn", "2b", "1/3", "2/3", 0], ["Zn", "2b", "1/3", "2/3", 0.388], ["Ti", "6c", 0.1624, 0.8376, 0.6741], ["O", "2a", 0, 0, 0.0665], ["O", "2b", "1/3", "2/3", 0.7851], ["O", "6c", 0.1622, 0.8378, 0.2737], ["O", "6c", 0.4824, 0.5176, 0.5518]], "relaxed_in": "r²SCAN", "before_relaxation": {"source": "a calculated one from the Materials Project", "space_group": "P6_3mc", "cell": {"a": 5.967, "c": 9.553}, "sites": [["Zn", "2b", "1/3", "2/3", 0], ["Zn", "2b", "1/3", "2/3", 0.389], ["Ti", "6c", 0.1627, 0.8373, 0.6743], ["O", "2a", 0, 0, 0.0679], ["O", "2b", "1/3", "2/3", 0.7848], ["O", "6c", 0.1629, 0.8371, 0.272], ["O", "6c", 0.4819, 0.5181, 0.5521]]}}, "values": {"formation_energy_eV_per_atom": -2.78, "energy_above_hull_meV_per_atom": 42, "cohesive_energy_eV_per_atom": 5.84, "band_gap_eV": 2.73, "gap_is_direct": false, "least_direct_gap_eV": 2.79, "density_g_per_cm3": 4.72, "volume_Å3_per_atom": 10.89, "magnetic_order": "none", "dimensions_of_bonding": 3, "is_polar": true, "nearest_neighbours_Å": {"Ti–O": 1.91, "Zn–O": 1.95}, "neighbours": {"Zn1": "4 O (3 at 1.95 and 1 at 2.01 Å) [ZnO₄ tetrahedron, angles 104 to 114°]", "Zn2": "6 O (3 at 2.05 and 3 at 2.16 Å) [ZnO₆ octahedron, angles 75 to 95°]", "Ti": "6 O at 1.91 to 2.04 Å [TiO₆ octahedron, angles 82 to 98°]", "O1": "3 Ti at 1.94 Å", "O2": "1 Zn at 2.01 Å and 3 Ti at 2.04 Å", "O3": "2 Ti at 1.91 Å and 1 Zn at 2.05 Å", "O4": "2 Zn at 1.95 and 2.16 Å and 2 Ti at 2.01 Å"}, "shortest_distances_of_other_pairs_Å": {"Ti–Ti": 2.88, "Zn–Ti": 3.19, "Zn–Zn": 3.57}, "lowest_mixture_of_other_formulas": [{"formula": "ZnTiO3", "space_group": "R-3", "share_of_atoms": 0.769, "formation_energy_eV_per_atom": -2.655, "structure_is_from": "the Materials Project"}, {"formula": "TiO2", "space_group": "I4_1/amd", "share_of_atoms": 0.231, "formation_energy_eV_per_atom": -3.326, "structure_is_from": "the Materials Project"}], "energy_above_that_mixture_meV_per_atom": 30}, "measured": ["Measured on ZnTi1.5O4 (alloy, spinel, Fd-3m): density 4.52 g/cm³ (X-ray density)."], "notes_on_the_results": {"notes": ["Through its 4 O, Zn1 shares corners with 3 Zn (Zn–O–Zn 121°) and 9 Ti. Through its 6 O, Zn2 shares edges with 3 Ti, and corners with 3 Zn (Zn–O–Zn 121°) and 6 Ti. Through its 6 O, Ti shares edges with 1 Zn and 4 Ti, and corners with 5 Zn.", "The crystal lies 42 meV per atom above another structure of this formula, one from the Materials Project in space group P4_332. That structure has a formation energy of −2.822 eV per atom and 11.3 Å³ per atom, and is listed with 52 atoms in its primitive cell. On its own mesh of k-points, that structure's gap is 3.1 eV in r²SCAN.", "The TiO₂ in the mixture lies 14 meV per atom below its usual form, which is in space group P4_2/mnm (COD 9001681).", "No moments survive from a start with parallel spins.", "The band gap is indirect, from M to Γ. The least direct gap lies at a point near k = (0.07, 0, 0). Here k is in the reciprocal axes of the conventional cell."]}, "run_times": {"relaxation_and_ground_state": ["The learned potential PET-MAD, first guess at the structure, which DFT may not use (26 atoms): 12 s on 4 vCPUs (AMD EPYC).", "r²SCAN single point, 2 runs (26 atoms): 20 s (196 k-points) and 28 s (48 k-points, spin-polarised) on 4 vCPUs.", "r²SCAN relaxation (26 atoms, 48 k-points, 6 steps): 26 s on 4 vCPUs (AMD EPYC).", "r²SCAN single point with band energies, 2 runs (26 atoms, 48 k-points): 6 s (bands at 14 k-points) and 18 s (bands at 49 k-points) on 16 vCPUs.", "r²SCAN single point with band energies (26 atoms, 48 k-points, bands at 18 k-points): 21 s on 4 vCPUs (Intel Xeon 6975P-C).", "Together these used 14 vCPU-minutes."]}}